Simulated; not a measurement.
{"material": "amorphous Sb₅₉Se₃₁Te₁₀", "family": "selector and phase-change alloys", "design": {"base": "Sb", "second": "Se", "second_percent": 31, "third": "Te", "third_percent": 10, "fourth": null, "fourth_percent": 0}, "nominal_atomic_percent": {"Sb": 59.0, "Se": 31.0, "Te": 10.0}, "method": "One cell of this glass, which learned potentials quenched from the melt and DFT then relaxed. One cell's values scatter about the glass's. The melts were cooled under a load, which was chosen to bring six trial glasses near their measured densities. So fast a quench leaves more disorder than a real glass has, and the composition may really crystallise or unmix. VASP then calculated the cells in r²SCAN+rVV10 at one k-point, without spin. A cell counts as relaxed if no force is over 0.15 eV/Å. A learned potential proposes how the ions follow a strain or a field, and directions in which it slides are pinned. That can leave one cell's modulus a fifth too high. The moduli are Voigt's averages, an upper bound. Neighbours are counted within 0.4 Å of the sum of their covalent radii but not across four-membered rings, and their means are over the atoms. The mean bond length averages each kind of bond's median. The formation energy is from the elements' crystals and molecules, whose runs had their own cutoff and k-meshes, with no correction. The electrons' responses are plain r²SCAN's. The spectrum is of independent electrons on a finer mesh, with the empty bands raised by HSE06's shift. Tauc's line is fitted where α is 100,000 to 400,000 per cm. The index is at 1550 nm, from that spectrum alone. The index leaves out the defects' absorption, below the Tauc gap or under 0.25 eV in r²SCAN. A nearly gapless cell's index can be a fifth from the others'.", "check_against_measurements": {"summary": "Against measurements on chalcogenide films and glasses, this method's mean error, and its root-mean-square error in a change, were: density 3% low and 4% (32 cases, and 1 with no value); Young's modulus 14% low and 20% (32 cases); index 7% high and 11% (18 cases); dielectric constant κ 4% high and 24% (8 cases, and 2 with no value); Tauc gap 22% low and 29% (27 cases). Over amorphous materials of all sorts, they were 1% high and 2% for 50 bond lengths, and 1% high and 13% for 53 coordination numbers. Between like materials the Tauc gap did no better than predicting no change. There were too few cases to judge dielectric constant κ. No formation energy or thermal conductivity was compared.", "properties": {"density": {"bar": "met", "least_change_taken_as_resolved": "10%"}, "Young's modulus": {"bar": "missed, with an error in a change of 20%, against a bar of 13% and 44% for predicting no change", "least_change_taken_as_resolved": "22%"}, "refractive index": {"bar": "missed, with an error in a change of 11%, against a bar of 3.5% and 22% for predicting no change", "least_change_taken_as_resolved": "13%"}, "mean bond length": {"bar": "missed, with an error in a change of 2.7% among films, against a bar of 2% and 22% for predicting no change", "least_change_taken_as_resolved": "4%"}, "mean coordination number": {"bar": "missed, with an error in a change of 13% (15% among films), against a bar of 10% and 69% for predicting no change", "least_change_taken_as_resolved": "17%"}}, "failed": {"Tauc gap, between like materials": "an error in a change of 29%, against a bar of 9% and 24% for predicting no change"}}, "atoms_in_the_cell": {"Sb": 58, "Se": 31, "Te": 10}, "density_g_per_cm3": 5.723, "youngs_modulus_gpa": 25.884, "mean_coordination": 2.747, "mean_bond_length_angstrom": 2.785, "formation_energy_ev_per_atom": -0.051, "refractive_index": 4.823, "tauc_gap_ev": 0.52, "bulk_modulus_gpa": 21.844, "shear_modulus_gpa": 9.936, "hse06_gap_between_levels_at_gamma_ev": 0.547, "failures": ["It gave no response to a field. The electrons didn't reach self-consistency."], "structure_from_the_learned_potential": {"cubic_cell_side_angstrom": 14.413, "positions_angstrom": {"Sb": [[10.302, 7.637, 10.112], [2.838, 9.773, 5.867], [5.726, 1.377, 8.165], [7.341, 6.738, 13.764], [12.945, 2.542, 13.301], [0.458, 5.196, 7.727], [0.149, 5.542, 4.068], [3.535, 2.769, 2.458], [12.355, 11.595, 9.258], [9.304, 3.838, 12.47], [8.841, 2.313, 8.011], [5.485, 10.603, 12.886], [3.914, 8.667, 10.826], [11.206, 10.662, 2.095], [1.873, 10.801, 11.093], [0.99, 14.296, 1.324], [1.324, 12.158, 7.318], [5.992, 12.83, 11.2], [7.335, 11.017, 9.421], [13.48, 11.055, 5.796], [5.094, 2.165, 5.451], [0.383, 5.104, 0.253], [3.124, 11.688, 3.629], [5.563, 3.184, 11.654], [7.169, 1.308, 1.56], [11.642, 2.258, 8.961], [0.124, 0.269, 8.149], [3.765, 12.214, 9.439], [3.155, 0.612, 9.252], [12.034, 0.223, 4.431], [7.695, 0.618, 4.379], [1.226, 1.625, 3.869], [7.745, 4.487, 2.66], [4.424, 5.759, 7.013], [8.189, 7.906, 6.505], [9.143, 13.929, 7.362], [1.105, 1.281, 13.22], [0.293, 3.469, 10.013], [2.588, 5.009, 11.062], [4.604, 6.615, 2.3], [10.611, 4.419, 2.131], [9.782, 13.146, 3.347], [0.136, 12.054, 14.107], [13.052, 5.496, 11.335], [11.46, 9.923, 11.437], [12.485, 0.837, 1.178], [2.678, 3.485, 14.16], [9.2, 11.033, 12.826], [11.867, 6.818, 6.237], [13.876, 13.569, 10.749], [6.806, 11.617, 0.959], [11.539, 0.726, 11.412], [12.754, 8.287, 0.94], [2.489, 9.196, 0.24], [5.075, 9.543, 8.348], [8.861, 9.567, 0.87], [5.889, 12.456, 3.646], [9.206, 11.234, 5.427]], "Se": [[13.731, 12.599, 3.728], [3.954, 1.017, 11.672], [7.629, 5.568, 11.394], [2.497, 6.975, 9.281], [1.549, 6.707, 2.004], [0.47, 10.316, 1.645], [7.929, 9.17, 11.444], [9.966, 9.175, 8.023], [9.944, 2.097, 1.018], [0.453, 10.136, 8.968], [4.34, 9.254, 2.091], [12.124, 13.997, 7.055], [4.141, 7.582, 5.09], [7.992, 13.745, 0.059], [12.903, 7.189, 9.332], [4.87, 3.782, 9.235], [3.275, 11.646, 13.952], [7.267, 7.026, 2.614], [0.493, 9.003, 4.988], [7.006, 10.242, 4.384], [10.751, 4.402, 10.191], [10.698, 9.348, 4.426], [6.523, 7.166, 8.413], [13.386, 9.164, 12.891], [13.957, 3.465, 2.622], [7.116, 4.227, 0.117], [12.806, 4.324, 6.327], [9.528, 5.712, 6.352], [1.069, 6.646, 12.486], [12.293, 6.769, 3.565], [6.277, 4.507, 5.633]], "Te": [[4.488, 6.662, 13.763], [2.328, 3.551, 6.138], [9.759, 2.47, 5.132], [10.658, 6.295, 14.335], [6.414, 12.978, 7.222], [11.753, 12.805, 14.18], [9.743, 12.938, 9.96], [2.951, 13.976, 5.393], [4.418, 0.321, 1.434], [7.948, 1.643, 11.199]]}}, "structure_relaxed_by_dft": {"cubic_cell_side_angstrom": 14.627, "positions_angstrom": {"Sb": [[10.684, 7.866, 10.421], [2.831, 9.766, 5.974], [5.69, 1.406, 8.321], [7.541, 6.781, 13.969], [13.445, 2.448, 13.251], [0.441, 5.343, 7.754], [0.179, 5.578, 4.017], [3.444, 2.789, 2.544], [12.578, 11.78, 9.349], [9.631, 3.931, 12.406], [8.945, 2.272, 8.098], [5.547, 10.719, 13.224], [3.92, 8.784, 10.935], [11.382, 11.067, 2.211], [1.894, 10.964, 11.143], [1.293, 14.309, 1.414], [1.411, 12.444, 7.324], [6.059, 12.9, 11.44], [7.448, 11.079, 9.624], [13.742, 11.236, 5.919], [5.16, 2.181, 5.548], [0.296, 4.943, 0.236], [3.235, 11.671, 3.702], [5.776, 3.329, 11.757], [7.236, 1.347, 1.76], [11.77, 2.245, 8.949], [14.623, 0.295, 7.995], [3.831, 12.502, 9.62], [3.165, 0.698, 9.589], [12.185, 0.116, 4.438], [7.638, 0.646, 4.61], [1.12, 1.438, 3.771], [7.718, 4.579, 2.631], [4.36, 5.806, 7.044], [8.396, 8.115, 6.792], [9.136, 14.062, 7.489], [1.317, 1.042, 13.528], [0.368, 3.633, 10.072], [2.619, 5.13, 11.225], [4.641, 6.69, 2.175], [10.696, 4.584, 2.342], [9.864, 13.3, 3.451], [14.553, 12.331, 14.447], [13.305, 5.53, 11.497], [11.713, 10.251, 11.705], [12.634, 1.23, 1.063], [2.692, 3.405, 14.427], [9.329, 11.26, 13.075], [12.021, 6.897, 6.279], [14.11, 13.846, 10.673], [6.937, 11.866, 1.009], [11.714, 0.673, 11.424], [12.826, 8.487, 0.931], [2.358, 9.391, 0.218], [5.258, 9.541, 8.513], [9.053, 9.875, 0.976], [5.995, 12.506, 3.814], [9.396, 11.346, 5.515]], "Se": [[13.902, 12.785, 3.822], [4.232, 1.103, 11.913], [7.888, 5.687, 11.542], [2.383, 7.139, 9.547], [1.417, 6.689, 1.978], [0.407, 10.507, 1.674], [8.005, 9.368, 11.796], [10.239, 9.282, 8.299], [10.279, 2.343, 0.956], [0.426, 10.39, 8.997], [4.237, 9.33, 2.047], [12.261, 14.111, 7.038], [4.035, 7.603, 5.083], [7.999, 14.072, 0.103], [13.216, 7.428, 9.71], [4.98, 3.846, 9.355], [3.215, 11.756, 14.002], [7.282, 7.14, 2.478], [0.46, 9.144, 5.042], [7.186, 10.318, 4.495], [10.991, 4.498, 10.09], [10.991, 9.58, 4.483], [6.723, 7.274, 8.598], [13.549, 9.142, 13.156], [14.044, 3.411, 2.673], [7.448, 4.231, 0.04], [12.937, 4.421, 6.516], [9.614, 5.891, 6.258], [1.016, 6.572, 12.774], [12.547, 6.855, 3.673], [6.262, 4.562, 5.739]], "Te": [[4.622, 6.692, 13.905], [2.349, 3.71, 6.39], [9.772, 2.446, 5.228], [10.853, 6.34, 0.059], [6.461, 13.094, 7.433], [11.841, 13.159, 14.546], [9.891, 13.16, 10.104], [3.037, 14.121, 5.273], [4.594, 0.421, 1.51], [8.112, 1.731, 11.325]]}}, "run_times": ["melt and quench on a learned NEP in LAMMPS, and an anneal on PET-MAD-S 1.6, 6 runs (99 to 101 atoms): 708 to 2,046 s each on 4 vCPUs (AMD EPYC, Intel Xeon).", "r²SCAN+rVV10 relaxation in VASP, 5 runs (99 to 101 atoms): 560 to 2,077 s each on 16 vCPUs (AMD EPYC, Intel Xeon).", "r²SCAN response to a field in VASP, 2 runs (99 to 101 atoms): 3,044 to 4,715 s each on 16 vCPUs (AMD EPYC).", "r²SCAN+rVV10 force constants in VASP, 2 runs (99 to 101 atoms): 455 to 842 s each on 16 vCPUs (AMD EPYC).", "r²SCAN+rVV10 elastic constants in VASP, 5 runs (99 to 101 atoms): 750 to 6,398 s each on 16 vCPUs (AMD EPYC, Intel Xeon).", "HSE06 levels in VASP, 3 runs (99 to 101 atoms): 186 to 240 s each on 16 vCPUs (AMD EPYC).", "r²SCAN optical spectrum in VASP, 3 runs (99 to 101 atoms): 421 to 723 s each on 16 vCPUs (AMD EPYC, Intel Xeon).", "r²SCAN response to a field in VASP, with no result: 8,830 s on 16 vCPUs (AMD EPYC)."]}